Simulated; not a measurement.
{"formula": "Zr3TiN", "space_group": "C2/m", "property": "surface energy and work function", "of": {"face": "(0 1 0)", "terminations": ["Zr, with Zr at 0.52 Å beneath it as cut", "ZrTiN, with Zr at 2.27 Å beneath it as cut"]}, "method": {"name": "r²SCAN on a slab", "program": "dft", "known_error": "In our r²SCAN tests on four faces of Fe and Ni, work functions were 0.25 to 1.0 eV too low, and Fe's mean surface energy matched measurement; other magnets' are untested."}, "notes": ["The slab was started in the crystal's magnetic order, and no other was tried at the face.", "The surface stress is rough: in our test on one face of a metal, it went from 0.8 to 1.9 N/m with the mesh and the thickness.", "The cut breaks 16.4 Zr–Ti (3.08 to 3.24 Å), 16.4 Zr–Zr (3.13 to 3.19 Å) and 5.5 Zr–N (2.27 Å) bonds per nm², for the two new faces together.", "The slab's two sides differ, so its energy and stress are their means, and any pair of numbers is in the order of the terminations.", "The slab is bare and stoichiometric. A learned potential (PET-OMat) chose its cut and starting positions, from which r²SCAN relaxed it, with its middle held. A reconstruction may have been missed, and no other thickness was tried.", "The remaining notes are on the crystal's structure and ground state.", "r²SCAN can give a metal moments that are too large, or that the real one lacks, and can choose the wrong order."], "caution": "The crystal's structure or ground state is in some doubt; see the notes after the results.", "values": {"mean_surface_energy_J_per_m2": 1.7, "work_function_eV": [3.98, 3.3], "mean_tensile_surface_stress_averaged_over_directions_N_per_m": 1.5, "outer_atoms_move_out_from_slab_middle_A": [{"Zr": -0.31}, {"Zr": -0.02, "Ti": -0.15, "N": 0.07}]}, "structure": {"cell": {"a": 7.331, "b": 10.107, "c": 6.07, "beta": 124.83}, "sites": [["Zr", "4i", 0.0729, 0, 0.3114], ["Zr", "8j", 0.2488, 0.2243, 0.7525], ["Ti", "4i", 0.4357, 0, 0.1745], ["N", "4i", 0.2581, 0, 0.7589]], "relaxed_in": "r²SCAN", "starting_structure": "a calculated one from the Alexandria database", "slab": {"atoms": 40, "thickness_A": 20.2, "surface_cell": {"a": 6.07, "b": 6.31, "gamma": 72.6}}}, "ground_state": {"method": "r²SCAN", "program": "dft", "energy_above_hull_meV_per_atom": 76, "magnetic_order": "antiferromagnetic", "kind_of_order_is_decided_in_this_method": false}, "notes_on_the_results": {"notes": ["The remaining notes are on the crystal's structure and ground state.", "The magnetic order is undecided, since the lowest states are too close to rank with confidence."]}, "run_times": {"this_property": ["The learned potential PET-OMat, first guess at the structure, which DFT may not use (20 atoms): 10 s on 4 vCPUs (AMD EPYC).", "The learned potential PET-OMat, screening and relaxations of candidate slabs, 3 runs (at most 96 atoms): from 72 s (1 face) to 5.1 min (12 faces) on 16 vCPUs (AMD EPYC), summing to 8.4 min.", "r²SCAN relaxation in a fixed cell, 4 runs (spin-polarised, cell with vacuum): from 7.3 min (40 atoms, 36 k-points, 5 steps) to 27 min (60 atoms, 24 k-points, 9 steps) on 16 vCPUs (AMD EPYC), summing to 54 min.", "r²SCAN single point, 7 runs (spin-polarised): from 91 s (20 atoms, 567 k-points) to 18 min (60 atoms, 45 k-points, cell with vacuum) on 16 vCPUs (AMD EPYC), summing to 53 min.", "Together these used 31 vCPU-hours.", "These runs were for 4 cuts of its faces together."]}}